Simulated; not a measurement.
{"formula": "Ca3PdN", "space_group": "Pm-3m", "property": "Bader charges", "method": {"name": "r²SCAN, with Bader's analysis of the density", "program": "our DFT code", "known_error": "In our tests on over 100 crystals, our DFT code's and VASP's mean charges of an element differed by 0.01 e in the median, and by about 0.3 e at most, in perchlorates, where our DFT code's match a calculation with all the electrons."}, "notes": ["A Bader charge is not an oxidation state: in a salt it's usually smaller, and in an alloy it also counts how the atoms share the space.", "Our own script averages the atoms' charges, and gives any maximum of the density on a bond between two like atoms of a non-metal or metalloid to those atoms.", "Electrons between the atoms, as in an electride, count as an atom's unless the density has a maximum there."], "structure": {"cell": {"a": 4.776}, "sites": [["Ca", "3c", 0, 0.5, 0.5], ["Pd", "1a", 0, 0, 0], ["N", "1b", 0.5, 0.5, 0.5]], "relaxed_in": "r²SCAN", "starting_structure": "a calculated one, made by putting other elements into a structure from the Materials Project or the Crystallography Open Database and relaxing it with the learned potential PET-OMat"}, "values": {"mean_charges_e": {"Ca": 1.34, "Pd": -1.98, "N": -2.05}, "mean_basin_volumes_Å3": {"Ca": 14.8, "Pd": 45.2, "N": 19.4}}, "ground_state": {"method": "r²SCAN", "program": "our DFT code", "energy_above_hull_meV_per_atom": 58, "magnetic_order": "none"}, "run_times": {"this_property": ["Our DFT code, r²SCAN single point with Bader charges (5 atoms, 864 k-points): 7 s on 4 vCPUs (AMD EPYC)."]}}